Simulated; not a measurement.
{"formula": "La2CdPtO6", "space_group": "P2_1/c", "property": "orbital make-up of the electronic states", "method": {"name": "r²SCAN, with Löwdin's projections of the states", "program": "our DFT code", "known_error": "In our tests on 61 crystals, our DFT code and VASP agreed within 0.05 eV on a centre and 1 point on a share nine times in ten, but another choice of orbitals often changes a share by 10 to 60% of itself, and typically moves a centre by 0.1 eV, or by 0.3 for an early metal's d and 0.7 for a metal's p."}, "notes": ["Our DFT code projects the states on free atoms' orbitals, made orthogonal by Löwdin's method, and our own script averages over energy, so counts and shares are approximate.", "A shell's centre is the mean energy of the middle 80% of its filled states, over all its element's atoms, and its marks are the means around their 10% and 90% points. Its count includes its share of the bonds, so a formally empty shell has one too.", "What a shell has below the lowest energy that is counted, as in the 2s bands of N, O and F, is left out, so its count can be short.", "In our tests against measurement (in arXiv:1505.05245 and arXiv:2007.11150), r²SCAN put the d states of Zn and Cd 1.6 to 3.2 eV too high.", "Energies are from the valence-band top, and states are counted down to −12 eV, or −17 for Cd 4d. A shell may have gaps between its marks, so its centre is a mean and needn't be a level. Weight in a distant band can pull a mark far out, and the centre too.", "The shares of the highest filled and the lowest empty state are means over any states that are degenerate with them. Those within 0.3 eV can differ, since a flatter band nearby can outweigh that state.", "The rest of the states lies in shells that aren't named, such as most elements' outer s, or in no orbital, as between the atoms. Most metals' empty p shells aren't projected on, so their neighbours' counts and shares take in part of that weight.", "The d shell of La is wide enough to take in part of the neighbours' states, so its weight in the filled states can be too high.", "The f shell of La is empty in the free atom, so its count is mixed in from other states, and its weight in the filled states depends much on the projection.", "These states are calculated without spin–orbit coupling, which would split Pt 5d.", "The remaining notes are on the crystal's structure and ground state.", "The gap of an oxide of Zn, Cd, In or tetravalent Sn in r²SCAN is often half the real one.", "With spin–orbit coupling a gap in r²SCAN is usually too narrow, so it needn't be nearer the real one than the gap without."], "structure": {"cell": {"a": 5.648, "b": 5.981, "c": 9.864, "beta": 124.74}, "sites": [["La", "4e", 0.2674, 0.0631, 0.7488], ["Cd", "2a", 0, 0, 0], ["Pt", "2d", 0.5, 0, 0.5], ["O", "4e", 0.1534, 0.0438, 0.2649], ["O", "4e", 0.258, 0.6833, 0.0522], ["O", "4e", 0.3868, 0.2144, 0.0626]], "relaxed_in": "r²SCAN", "starting_structure": "a calculated one from the Alexandria database"}, "values": {"filled_shells": {"La 5d": {"electrons_per_atom": 1.2, "centre_eV": -3.38, "lower_mark_eV": -5.8, "upper_mark_eV": -1.1}, "La 4f": {"electrons_per_atom": 0.2, "centre_eV": -2.33, "lower_mark_eV": -4.8, "upper_mark_eV": -0.6}, "Cd 4d": {"electrons_per_atom": 9.9, "centre_eV": -7.43, "lower_mark_eV": -7.8, "upper_mark_eV": -5.4}, "Pt 5d": {"electrons_per_atom": 7.6, "centre_eV": -3.52, "lower_mark_eV": -5.9, "upper_mark_eV": -0.3}, "O 2p": {"electrons_per_atom": 4.9, "centre_eV": -2.88, "lower_mark_eV": -5.7, "upper_mark_eV": -0.9}}, "shares_within_0.3_eV_of_the_valence_band_top_percent": {"O 2p": 54, "Pt 5d": 39, "La 5d": 3, "La 4f": 1, "Cd 4d": 1, "the rest": 3}, "shares_within_0.3_eV_of_the_conduction_band_bottom_percent": {"Pt 5d": 41, "O 2p": 30, "La 5d": 7, "La 4f": 2, "the rest": 21}, "shares_of_the_highest_filled_state_percent": {"O 2p": 56, "Pt 5d": 38, "La 5d": 2, "La 4f": 1, "Cd 4d": 1, "the rest": 2}, "shares_of_the_lowest_empty_state_percent": {"Pt 5d": 40, "O 2p": 29, "La 5d": 7, "La 4f": 1, "the rest": 23}}, "ground_state": {"method": "r²SCAN", "program": "our DFT code", "energy_above_hull_meV_per_atom": 0, "magnetic_order": "none"}, "run_times": {"this_property": ["Our DFT code, r²SCAN single point with density of states (20 atoms, 75 k-points, 700-point k-mesh for the density of states): 70 s on 16 vCPUs (Intel Xeon)."]}}